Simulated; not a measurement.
{"formula": "La2Zn2Ga", "space_group": "Cmmm", "property": "plasma frequency and Fermi velocity", "method": {"name": "r²SCAN", "program": "Our DFT code and BoltzTraP2 26.3.1", "known_error": "In our tests on 28 metals, its plasma frequencies missed the measured ones by 13% in the median and were mostly too high, most of all in the magnets Fe and FeSn, at 1.7 and 2.6 times the measured."}, "notes": ["BoltzTraP2 interpolated the bands from 735 irreducible k-points. The sums over the Fermi surface are at 300 K, without spin–orbit coupling. The plasma frequency is Drude's, unscreened. All electrons are taken to have one mean free path λ, which isn't calculated. Correlations that make electrons heavier are left out.", "These are the figures of the magnetic order that is given, and can change much with that order."], "caution": "The crystal's structure or ground state is in some doubt; see the notes after the results.", "values": {"plasma_frequency_eV": 3.98, "rms_fermi_velocity_1e5_m_per_s": 3.99, "resistivity_times_mean_free_path_1e-16_ohm_m2": 13.6, "lowest_plasma_frequency_eV": 3.43, "highest_plasma_frequency_eV": 4.76, "resistivity_times_mean_free_path_along_best_axis_1e-16_ohm_m2": 9.29, "resistivity_times_mean_free_path_along_worst_axis_1e-16_ohm_m2": 18.0}, "structure": {"cell": {"a": 4.504, "b": 13.669, "c": 3.901}, "sites": [["La", "4i", 0, 0.1148, 0], ["Zn", "4j", 0, 0.2989, 0.5], ["Ga", "2c", 0.5, 0, 0.5]], "relaxed_in": "r²SCAN", "starting_structure": "a guess, made by putting other elements into a known structure and scaling its cell"}, "ground_state": {"method": "r²SCAN", "program": "our DFT code", "energy_above_hull_meV_per_atom": 61, "magnetic_order": "ferromagnetic", "kind_of_order_is_decided_in_this_method": false}, "repeats": [{"of": "a sum over the Fermi surface", "report": ["Fermi surface at 300 K, on the structure that our DFT code relaxed, by BoltzTraP2 on VASP's bands in r²SCAN without spin–orbit coupling.", "The plasma frequency is 4.75 eV along c, 3.64 along b and 3.42 along a, with a root mean square of 3.98. The root-mean-square velocity is 3.93 × 10⁵ m/s. On its own k-mesh and at 300 K, this sum has 0.94 states per eV and atom at the Fermi level.", "With one mean free path for all electrons, the resistivity times that path is 9.26 × 10⁻¹⁶ Ω m² along c, 16.9 along b and 17.9 along a, with a harmonic mean of 13.5.", "Each run chooses its own uniform k-mesh, which here has 4,608 points, so part of any difference from another run may be the mesh's."], "run_times": {"this_calculation": ["BoltzTraP2, band interpolation and Boltzmann transport, 3 runs (5 atoms, 5 bands): from 4 s (112 irreducible k-points) to 5 s (735 irreducible k-points) on 4 vCPUs (AMD EPYC), summing to 14 s."]}}], "notes_on_the_results": {"notes": ["The plasma frequency is 4.76 eV along c, 3.62 along b and 3.43 along a, with a root mean square of 3.98.", "The resistivity times λ is 9.29 × 10⁻¹⁶ Ω m² along c, 17.3 along b and 18.0 along a, with a harmonic mean of 13.6.", "The mean plasma frequency is 2.83 eV for the majority spin and 2.79 eV for the minority spin, which add in squares. In these sums the two spins have 0.45 and 0.46 states per eV and atom, with root-mean-square velocities of 4.04 and 3.93 × 10⁵ m/s. With one relaxation time, the current's spin polarisation is 1%, in favour of the majority spin.", "The remaining notes are on the crystal's structure and ground state.", "Another structure of this formula, one from Alexandria in space group C2/m, lies 27 meV per atom below the crystal.", "The magnetic order is undecided, since the lowest states are too close to rank with confidence. DFT often gives a metal weak moments that the real one lacks, so this one's may not be real."]}, "run_times": {"this_property": ["Our DFT code, r²SCAN single point with band energies, 5 runs (5 atoms, 756 k-points, spin-polarised): from 14 s (bands at 112 k-points) to 27 s (bands at 285 k-points) on 16 vCPUs, summing to 96 s.", "BoltzTraP2, band interpolation and Boltzmann transport, 3 runs (5 atoms, 10 bands): from 8 s (112 irreducible k-points) to 10 s (285 irreducible k-points) on 4 vCPUs (AMD EPYC), summing to 26 s.", "Together these used 27 vCPU-minutes."]}}